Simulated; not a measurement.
{"formula": "WFe5", "space_group": "F-43m", "property": "magnetocrystalline anisotropy and orbital moments", "method": {"name": "r²SCAN with spin–orbit coupling, by second variation with a local stand-in for r²SCAN's exchange–correlation kernel in the spins' response", "program": "dft", "known_error": "We haven't tested its orbital moments against measurements."}, "notes": ["Orbital moments are means over a site's atoms, within atomic spheres, in second variation, and positive where parallel to the atom's spin.", "The finest k-mesh has 512 points, with 53 empty bands and a smearing of 0.1 eV.", "An element's sites are numbered as they come in the structure.", "The remaining notes are on the crystal's structure and ground state.", "r²SCAN puts the magnetic metals Cr, Fe and Co too low in energy beside many of their compounds, so one that has been made can seem unstable, most of all where that element is among its competing phases.", "The magnetic orders were compared without spin–orbit coupling, which is strong on W, and can change which is lowest.", "r²SCAN can give a metal moments that are too large, or that the real one lacks, and can choose the wrong order."], "caution": "The crystal's structure or ground state is in some doubt; see the notes after the results.", "structure": {"cell": {"a": 6.675}, "sites": [["W", "4a", 0, 0, 0], ["Fe", "4c", 0.25, 0.25, 0.25], ["Fe", "16e", 0.6249, 0.6249, 0.6249]], "relaxed_in": "r²SCAN", "starting_structure": "a calculated one from the Alexandria database"}, "values": {"anisotropy_constant_MJ_per_m3": null, "spin_magnetisation_T": 1.81, "orbital_moments_μB": {"spins along a": {"W": -0.01, "Fe1": 0.111, "Fe2": 0.068}}}, "ground_state": {"method": "r²SCAN", "program": "dft", "energy_above_hull_meV_per_atom": 171, "magnetic_order": "ferrimagnetic"}, "notes_on_the_results": {"notes": ["Spin–orbit coupling is added to the collinear state by second variation. In r²SCAN the spin moments within atomic spheres are W −0.74, Fe1 3.09, Fe2 2.48 μB.", "The crystal and its order are cubic, so to second order in the coupling no direction is favoured. The fourth-order constant that is left isn't calculated. In a metal it is usually some hundredths of a MJ/m³, but can be much more where an atom has a large orbital moment.", "The remaining notes are on the crystal's structure and ground state.", "Another structure of this formula, one from Alexandria in space group P4/mmm, lies 98 meV per atom below the crystal."]}, "run_times": {"this_property": ["r²SCAN single point with force-theorem magnetic anisotropy (6 atoms, 8×8×8 k-mesh, spin-polarised): 47 s on 4 vCPUs (Intel Xeon)."]}}